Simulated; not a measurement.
{"formula": "CsC2O2", "space_group": "C2/m", "property": "refractive index and optical absorption", "method": {"name": "r²SCAN by independent particles, moved to HSE06's gap, without excitons, local fields, phonons or spin–orbit coupling", "program": "dft", "known_error": "In our tests on 54 crystals with direct gaps over 1.2 eV, it missed the refractive index measured below the gap by 3% on average, while Abbe numbers were about a quarter too high, and absorption near the edge was often only half the measured."}, "notes": ["Local fields, which are strong in a molecule or a molecular ion, would lower the index most along its bonds, and can halve the birefringence, though they hardly changed a carbonate's.", "Coordinates of k are in the reciprocal axes of the conventional cell.", "The remaining notes are on the crystal's structure and ground state.", "The gap in r²SCAN is typically 20 to 30% too narrow, by our tests."], "structure": {"cell": {"a": 11.116, "b": 7.018, "c": 4.836, "beta": 92.25}, "sites": [["Cs", "4i", 0.154, 0, 0.2977], ["C", "8j", 0.0476, 0.3948, 0.8975], ["O", "8j", 0.1045, 0.2672, 0.7779]], "relaxed_in": "r²SCAN", "starting_structure": "a calculated one from the Materials Project"}, "values": {"refractive_index_at_long_wavelengths": 1.71, "electronic_permittivity": 2.94, "refractive_index_at_589_nm": 1.76, "refractive_index_at_589_nm_by_polarisation": {"at 43° from c": 1.49, "at 41° from a": 1.88, "along b": 1.88}, "birefringence_at_long_wavelengths": 0.345, "birefringence_at_589_nm": 0.398, "abbe_number": 20, "onset_of_direct_absorption_at_1_per_μm_eV": 4.76, "onset_above_band_gap_eV": 0.55, "onset_of_direct_absorption_at_10_per_μm_eV": 4.82, "direct_absorption_at_589_nm_per_μm": 0, "efficiency_of_an_ideal_solar_cell_0.5_μm_thick_by_direct_absorption_percent": 0.0}, "ground_state": {"method": "r²SCAN", "program": "dft", "energy_above_hull_meV_per_atom": 239, "magnetic_order": "none"}, "notes_on_the_results": {"notes": ["Every transition is moved up by 1.16 eV, which makes the least direct gap 4.32 eV, as in HSE06. The band gap in HSE06 is 4.22 eV, and without phonons nothing is absorbed between the two.", "The transition across r²SCAN's least direct gap, at the zone-boundary point k = (0.5, 0.5, 0), is forbidden or nearly so: its Kane energy 2|p|²/m is under 0.01 eV. The first transition at that point whose mean Kane energy is 1 eV or more lies 0.55 eV higher.", "Direct absorption that is under 1 per μm, but can still matter in a thick piece, begins at the least direct gap of 4.32 eV.", "Some polarisation reaches 1 per μm at 4.47 eV, and at 4.96 eV all of them do, a spread of 0.49 eV. The first polarisation lies at 37° from a and the last at 44° from c, 85° apart. In between, the strongest absorption falls back to 0.59 per μm, at 4.75 eV.", "Up to 11 eV, the mean ε₂, smoothed by 0.1 eV, has peaks of 13 at 5.0 eV, 0.48 at 6.8 eV and 5.1 at 8.3 eV.", "The onsets share the error of HSE06's gap. In our tests on crystals other than halides to which it gave 4 to 6 eV, HSE06 missed 14 measured band gaps by 0.4 eV on average, nearly always too narrow, and 28 edges of absorption by as much, either way."]}, "run_times": {"this_property": ["HSE06 single point with band energies (10 atoms, 36 k-points, bands at 7 k-points): 10 s on 16 vCPUs (AMD EPYC).", "r²SCAN single point with independent-particle optics (10 atoms, 80 k-points, 20-point k-mesh for the optics, 67 bands, k·p interpolation between the k-points): 26 s on 4 vCPUs (AMD EPYC).", "r²SCAN single point with independent-particle optics (10 atoms, 80 k-points, 1 k-point for the optics, 19 empty bands): 9 s on 4 vCPUs (AMD EPYC).", "Together these used 5.0 vCPU-minutes."]}}